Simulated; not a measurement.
{"formula": "LaHIBr", "space_group": "R3m", "property": "spin–orbit splittings at the band edges", "method": {"name": "r²SCAN with spin–orbit coupling", "program": "dft", "known_error": "In our tests on 11 semiconductors with no atom heavier than tellurium, r²SCAN's split-off energies were typically 5% under the measured ones (in Carrier and Wei, arXiv:cond-mat/0403409), while its gaps are usually too narrow, and its spin splittings have had only one test against measurement (Sakano et al., arXiv:1205.3005)."}, "notes": ["The bands, and so the gap, were made self-consistent with spin–orbit coupling, with no atom moved.", "Coordinates of k are in the reciprocal axes of the conventional cell.", "The remaining notes are on the crystal's structure and ground state.", "The gap of a halide in r²SCAN+rVV10 is typically 25 to 35% too narrow, by our tests.", "With spin–orbit coupling a gap in r²SCAN+rVV10 is usually too narrow, so it needn't be nearer the real one than the gap without."], "values": {"r²SCAN_gap_without_the_coupling_eV": 3.66, "r²SCAN_gap_with_the_coupling_eV": 3.45, "valence_top_at": "near k = (0.01, 0.07, 1.29)", "conduction_bottom_at": "zone-boundary point k = (0, 0, 1.5)", "valence_spin_splitting_meV": 250, "valence_spin_splitting_coefficient_α_eV_Å": "under 0.05", "conduction_spin_splitting_meV": 0, "conduction_spin_splitting_coefficient_α_eV_Å": 0.07}, "structure": {"cell": {"a": 4.158, "c": 22.18}, "sites": [["La", "3a", 0, 0, 0], ["H", "3a", 0, 0, 0.3348], ["I", "3a", 0, 0, 0.7662], ["Br", "3a", 0, 0, 0.5803]], "relaxed_in": "r²SCAN+rVV10", "starting_structure": "a calculated one from the Alexandria database"}, "ground_state": {"method": "r²SCAN+rVV10", "program": "dft", "energy_above_hull_meV_per_atom": 3, "magnetic_order": "none"}, "notes_on_the_results": {"notes": ["Without the coupling, neither edge is a threefold level that lies clear of the other bands, so no split-off energy is given.", "Spins at the valence edge: the next level's spin isn't opposed to the edge's. The edge and the nearest level with an opposed spin lie 249 meV apart. The edge lies 0.145 Å⁻¹ from the zone-boundary point k = (0, 0, 1.5), where time reversal makes them meet, and 81 meV higher than the band there. Near that point they have no splitting that is linear in k, or one with a coefficient under 0.05 eV Å.", "Spins at the conduction edge: the band's two branches lie within 1 meV of each other. Near the zone-boundary point k = (0, 0, 1.5) they part by 2αk, with a linear coefficient α of 0.07 eV Å across [0 0 1] and next to nothing along it. The spins circle round the point at right angles to k, in Rashba's pattern. Their component along any one axis makes up at most 50% of their squared length, with each direction of k weighted by its splitting squared. Rashba's pattern makes up 100% of the spins' squared length, with the same weights."]}, "run_times": {"this_property": ["r²SCAN single point, 2 runs (4 atoms): 5 s (100 k-points) and 8 s (392 k-points) on 4 vCPUs (Intel Xeon).", "r²SCAN single point with band energies, 3 runs (4 atoms, 100 k-points): from 9 s (bands at 69 k-points) to 12 s (bands at 26 k-points) on 4 vCPUs (Intel Xeon), summing to 30 s.", "r²SCAN+SOC single point with band energies (4 atoms, 100 k-points, with a search for the band edges over many further k-points): 6 s on 16 vCPUs (AMD EPYC).", "Together these used 4.5 vCPU-minutes."]}}